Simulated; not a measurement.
{"formula": "Hf3O3N2", "space_group": "Cmc2_1", "property": "refractive index and optical absorption", "method": {"name": "r²SCAN by independent particles, moved to HSE06's gap, without excitons, local fields, phonons or spin–orbit coupling", "program": "dft", "known_error": "In our tests on 54 crystals with direct gaps over 1.2 eV, it missed the refractive index measured below the gap by 3% on average, while Abbe numbers were about a quarter too high, and absorption near the edge was often only half the measured."}, "notes": ["Coordinates of k are in the reciprocal axes of the conventional cell.", "The remaining notes are on the crystal's structure and ground state.", "The gap in r²SCAN is typically 20 to 30% too narrow, by our tests."], "structure": {"cell": {"a": 3.939, "b": 10.621, "c": 10.708}, "sites": [["Hf", "4a", 0, 0.1362, 0], ["Hf", "4a", 0, 0.1363, 0.3851], ["Hf", "4a", 0, 0.1847, 0.6949], ["O", "4a", 0, 0.0438, 0.5631], ["O", "4a", 0, 0.2455, 0.2066], ["O", "4a", 0, 0.309, 0.8646], ["N", "4a", 0, 0.0475, 0.8316], ["N", "4a", 0, 0.294, 0.5213]], "relaxed_in": "r²SCAN", "starting_structure": "a calculated one from the Alexandria database"}, "values": {"refractive_index_at_long_wavelengths": 2.19, "electronic_permittivity": 4.82, "refractive_index_at_589_nm": 2.26, "refractive_index_at_589_nm_by_polarisation": {"along a": 2.18, "along b": 2.32, "along c": 2.26}, "birefringence_at_long_wavelengths": 0.119, "birefringence_at_589_nm": 0.132, "abbe_number": 28, "onset_of_direct_absorption_at_1_per_μm_eV": 4.68, "onset_above_band_gap_eV": 0.09, "onset_of_direct_absorption_at_10_per_μm_eV": 4.97, "direct_absorption_at_589_nm_per_μm": 0, "efficiency_of_an_ideal_solar_cell_0.5_μm_thick_by_direct_absorption_percent": 0.0}, "ground_state": {"method": "r²SCAN", "program": "dft", "energy_above_hull_meV_per_atom": 89, "magnetic_order": "none"}, "notes_on_the_results": {"notes": ["Every transition is moved up by 0.87 eV, which makes the least direct gap 4.68 eV, as in HSE06. The band gap in HSE06 is 4.58 eV, and without phonons nothing is absorbed between the two.", "The transition across r²SCAN's least direct gap, at a point near k = (0.51, 0, 0), is weak: its Kane energy 2|p|²/m is 0.03 eV, as a mean over polarisations (0.09 along a, 0.00 along b and 0.01 along c). The first transition at that point whose mean Kane energy is 1 eV or more lies 0.32 eV higher.", "Some polarisation reaches 1 per μm at 4.68 eV, and at 4.87 eV all of them do, a spread of 0.19 eV. By axis, it is first reached at 4.68 eV along a, 4.87 eV along b and 4.78 eV along c.", "Up to 12 eV, the mean ε₂, smoothed by 0.1 eV, has peaks of 6.8 at 6.3 eV, 6.0 at 6.9 eV, 5.3 at 8.7 eV and 5.5 at 11.2 eV.", "The onsets share the error of HSE06's gap. In our tests on crystals other than halides to which it gave 4 to 6 eV, HSE06 missed 14 measured band gaps by 0.4 eV on average, nearly always too narrow, and 28 edges of absorption by as much, either way.", "The remaining notes are on the crystal's structure and ground state.", "The crystal lies 89 meV per atom above another structure of this formula, one from our own calculations in space group Cmc2_1 too but with its atoms arranged differently."]}, "run_times": {"this_property": ["HSE06 single point with band energies (16 atoms, 24 k-points, bands at 7 k-points): 42 s on 16 vCPUs (AMD EPYC).", "r²SCAN single point with independent-particle optics, 2 runs (16 atoms, 80 k-points): 40 s (1 k-point for the optics, 58 empty bands) and 11 min (79 empty bands, k·p interpolation between the k-points) on 4 vCPUs (AMD EPYC).", "Together these used 57 vCPU-minutes."]}}